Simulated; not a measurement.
{"formula": "SrAuScTe3", "space_group": "Pnma", "property": "Bader charges", "method": {"name": "r²SCAN+rVV10, with Bader's analysis of the density", "program": "our DFT code", "known_error": "In our tests on over 100 crystals, our DFT code's and VASP's mean charges of an element differed by 0.01 e in the median, and by about 0.3 e at most, in perchlorates, where our DFT code's match a calculation with all the electrons."}, "notes": ["Sites are numbered by element in the order of the structure's list, and are given only where an element's atoms differ by 0.05 e or more.", "A Bader charge is not an oxidation state: in a salt it's usually smaller, and in an alloy it also counts how the atoms share the space.", "Our own script averages the atoms' charges, and gives any maximum of the density on a bond between two like atoms of a non-metal or metalloid to those atoms.", "The values leave out spin–orbit coupling.", "The remaining notes are on the crystal's structure and ground state.", "Without spin–orbit coupling, a narrow gap in r²SCAN+rVV10 of a compound of Sb, Te, Hg or Tl can be too wide as well as too narrow.", "With spin–orbit coupling a gap in r²SCAN+rVV10 is usually too narrow, so it needn't be nearer the real one than the gap without."], "caution": "The crystal's structure or ground state is in some doubt; see the notes after the results.", "structure": {"cell": {"a": 11.273, "b": 4.258, "c": 14.311}, "sites": [["Sr", "4c", 0.2232, 0.25, 0.017], ["Au", "4c", 0.2523, 0.25, 0.7139], ["Sc", "4c", 0.4619, 0.25, 0.2453], ["Te", "4c", 0.0639, 0.25, 0.6021], ["Te", "4c", 0.2209, 0.25, 0.3358], ["Te", "4c", 0.471, 0.25, 0.6198]], "relaxed_in": "r²SCAN+rVV10", "starting_structure": "a calculated one from the Open Quantum Materials Database"}, "values": {"mean_charges_e": {"Sr": 1.49, "Au": -0.5, "Sc": 1.7, "Te": -0.9}, "charges_of_unlike_sites_e": {"Te1": -0.83, "Te2": -0.8, "Te3": -1.06}, "mean_basin_volumes_Å3": {"Sr": 20.2, "Au": 24.8, "Sc": 12.1, "Te": 38.2}}, "ground_state": {"method": "r²SCAN+rVV10", "program": "our DFT code", "energy_above_hull_meV_per_atom": 51, "magnetic_order": "none"}, "notes_on_the_results": {"notes": ["The remaining notes are on the crystal's structure and ground state.", "The ground state's band edges weren't searched for again with spin–orbit coupling, so its gap with that may be too wide."]}, "run_times": {"this_property": ["Our DFT code, r²SCAN+rVV10 single point with Bader charges (24 atoms, 56 k-points): 41 s on 16 vCPUs (Intel Xeon)."]}}